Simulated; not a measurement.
{"material": "P6₃/mmc RhTe(10-10) on Pm-3m Ni₃Ge(110)", "family": "joints between two conductors", "design": {"substrate": "Ni3Ge", "film": "RhTe", "fit": 1}, "method": "One abrupt interface between two stoichiometric slabs in vacuum, at 0 K, with the film strained to the substrate. Indices are on the axes of each space group's standard setting. Each crystal was relaxed beforehand in r²SCAN+rVV10 in VASP. The learned potential PET-MAD ranked its faces and endings, and with D3 chose the arrangement, and but for magnetic metals and some other magnets set the film's thinning and inner displacements and each slab's far face, which DFT holds as they are. r²SCAN+rVV10 in our DFT code (PAW, 480 eV, dipole correction) relaxed up to 6 Å on each side of the interface, and the same atoms of each slab alone, for up to three pairs of endings. The values are those of the pair with the highest work of separation less the cost of its two cuts, which is the potential's less what the bare slabs gain in DFT.", "check_against_measurements": {"summary": "The works were compared with published values for 30 pairs. The 6 pairs of solid elements, whose values rest on estimated surface energies, were 0.27 J/m² off (root mean square), but the 24 of a metal on a carbide, nitride or boride, mostly measured as liquid drops and then raised by 28% (the median by which the solid metals' calculated surface energies exceed their liquids' measured surface tensions), were 1.3 J/m² too high on average, and their differences hardly beat predicting none (1.15 against 1.26 J/m²). The work functions of 41 faces, nearly all of elements, were 0.31 eV off, and 0.11 eV too low on average. Works between other compounds, and the distance, are unchecked. About a fifth of the library was added after this comparison: most of its magnets, ordered alloys and semimetals, every crystal of over 24 atoms, and those with Pr, Nd or a noble gas.", "properties": {"work of separation": {"bar": "missed, with an error in a change of 1.18 J/m², against a bar of 0.45 and 1.44 for predicting no change", "least_change_taken_as_resolved": "1.45 J/m²"}, "contact potential": {"bar": "missed, with an error in a change of 0.41 eV, against a bar of 0.30 and 0.82 for predicting no change", "least_change_taken_as_resolved": "0.45 eV"}}}, "warnings": ["Nothing tests how far the two crystals would react in time, or whether this interface could be grown. Other faces, endings or oxygen contents can give very different values."], "substrate": {"formula": "Ni3Ge", "space_group": "Pm-3m", "lattice_lengths_A": [3.523, 3.523, 3.523], "face": "(110)", "cells_in_the_ending": 1, "outer_planes_before_relaxing": "Ni₂, NiGe at 1.2 Å, Ni₂ at 2.5 Å", "on_the_relaxed_bare_face": "each element's outermost atom lies at a depth of 0.0 Å for Ni and 1.0 Å for Ge", "bare_work_function_eV": 4.39}, "film": {"formula": "RhTe", "space_group": "P6_3/mmc", "lattice_lengths_A": [4.006, 4.006, 5.693], "face": "(10-10)", "cells_in_the_ending": 1, "outer_planes_before_relaxing": "Te, Rh₂ at 1.2 Å, Te at 2.3 Å", "on_the_relaxed_bare_face": "each element's outermost atom lies at a depth of 0.0 Å for Te and 1.2 Å for Rh", "note": "The lattice lengths are the unstrained crystal's, and the bare levels the strained film's.", "bare_work_function_eV": 4.79}, "fit": "3 cells of RhTe(10-10) on 4 of Ni₃Ge(110), with [1-21-3] along [001], in 70.2 Å² and 128 atoms; the film is strained by +1.6% and +1.1% in the plane and −1.4% along its normal", "values": {"work_of_separation_J_per_m2": 2.27, "shortest_distance_across_A": 2.37, "contact_potential_eV": 0.41}, "standard_errors": {}, "definitions": {"work_of_separation_J_per_m2": "The energy to part the interface into two relaxed slabs, with the film still strained.", "shortest_distance_across_A": "The shortest distance between an atom of the substrate and one of the film.", "contact_potential_eV": "The film's work function less the substrate's, on the bare faces that join."}, "search": ["the learned potential PET-MAD, with D3's dispersion, relaxed 32 placings of 2 pairs of endings, and has a work of separation of 2.38 J/m² for this one", "Ni₃Ge ends, before relaxing and in one cell of its face, in Ni₂, NiGe at 1.2 Å, Ni₂ at 2.5 Å", "RhTe ends, before relaxing and in one cell of its face, in Te, Rh₂ at 1.2 Å, Te at 2.3 Å"], "other_endings": ["in the same DFT with Ni₃Ge ending in NiGe, Ni₂ at 1.2 Å, NiGe at 2.5 Å, which ranks 1.06 J/m² behind: contact potential +0.12 eV and work of separation 1.21 J/m², with a bare work function of 4.68 eV for Ni₃Ge and Rh–Ge nearest across (its joined cell's furthest atom, of Rh, moved 0.90 Å)"], "bonding": "shortest distance across 2.37 Å (Te–Ni, the film's atom first); contacts within 1.17 times their covalent radii and 0.7 Å of both atoms' shortest: Te–Ni 14.2 per nm² at 2.37–2.86 Å, Rh–Ni 11.4 per nm² at 2.58–3.00 Å", "structure": {"cell_A": [[7.046, 0.0, 0.0], [0.0, 9.965, 0.0], [0.0, 0.0, 38.4]], "symbols": "Ni Ge Ni Ni Ni Ge Ni Ni Ni Ge Ni Ni Ni Ge Ni Ni Ni Ge Ni Ni Ni Ge Ni Ni Ni Ge Ni Ni Ni Ge Ni Ni Ni Ge Ni Ni Ni Ge Ni Ni Ni Ge Ni Ni Ni Ge Ni Ni Ni Ge Ni Ni Ni Ge Ni Ni Ni Ge Ni Ni Ni Ge Ni Ni Ni Ge Ni Ni Ni Ge Ni Ni Ni Ge Ni Ni Ni Ge Ni Ni Te Rh Rh Te Te Rh Rh Te Te Rh Rh Te Te Rh Rh Te Te Rh Rh Te Te Rh Rh Te Te Rh Rh Te Te Rh Rh Te Te Rh Rh Te Te Rh Rh Te Te Rh Rh Te Te Rh Rh Te", "substrate_atoms": 80, "positions_from_the_learned_potential_A": [[0.0, 0.0, 6.79], [0.0, 2.49, 6.78], [1.76, 3.73, 7.9], [1.76, 1.26, 7.9], [0.0, 2.49, 9.2], [0.0, 0.0, 9.19], [1.76, 1.24, 10.42], [1.76, 3.74, 10.42], [0.0, 0.0, 11.67], [0.0, 2.49, 11.67], [1.76, 3.74, 12.9], [1.76, 1.24, 12.91], [0.01, 2.49, 14.13], [0.0, 9.96, 14.13], [1.8, 1.24, 15.4], [1.77, 3.75, 15.39], [7.04, 9.93, 16.53], [0.11, 2.49, 16.54], [2.04, 3.75, 17.91], [1.51, 1.2, 18.01], [0.0, 4.99, 6.79], [0.0, 7.48, 6.78], [1.76, 8.71, 7.9], [1.76, 6.24, 7.9], [0.0, 7.48, 9.2], [0.0, 4.98, 9.19], [1.76, 6.23, 10.42], [1.76, 8.72, 10.42], [0.0, 4.98, 11.67], [0.0, 7.47, 11.67], [1.78, 8.71, 12.91], [1.75, 6.24, 12.89], [7.04, 7.53, 14.14], [7.03, 4.98, 14.15], [1.65, 6.23, 15.33], [1.82, 8.71, 15.38], [6.99, 4.87, 16.73], [7.0, 7.47, 16.72], [1.66, 8.76, 17.78], [1.78, 6.16, 17.69], [3.52, 0.0, 6.79], [3.52, 2.49, 6.78], [5.28, 3.73, 7.9], [5.28, 1.26, 7.9], [3.52, 2.49, 9.2], [3.52, 0.0, 9.19], [5.28, 1.24, 10.42], [5.28, 3.74, 10.42], [3.52, 0.0, 11.67], [3.52, 2.49, 11.67], [5.29, 3.74, 12.9], [5.28, 1.25, 12.89], [3.52, 2.5, 14.13], [3.53, 9.95, 14.15], [5.27, 1.25, 15.35], [5.28, 3.72, 15.39], [3.52, 0.08, 16.72], [3.51, 2.46, 16.59], [4.84, 3.85, 17.88], [5.58, 1.4, 17.78], [3.52, 4.99, 6.79], [3.52, 7.48, 6.78], [5.28, 8.71, 7.9], [5.28, 6.24, 7.9], [3.52, 7.48, 9.2], [3.52, 4.98, 9.19], [5.28, 6.23, 10.42], [5.28, 8.72, 10.42], [3.52, 4.98, 11.67], [3.52, 7.47, 11.67], [5.26, 8.72, 12.91], [5.29, 6.23, 12.91], [3.53, 7.42, 14.19], [3.53, 4.98, 14.11], [5.38, 6.24, 15.41], [5.23, 8.72, 15.4], [3.52, 5.13, 16.47], [3.57, 7.51, 16.73], [5.32, 8.76, 17.92], [5.28, 6.32, 17.98], [3.07, 3.96, 31.62], [3.12, 6.42, 30.42], [5.38, 4.82, 30.42], [0.72, 5.62, 29.51], [4.25, 5.62, 28.21], [4.25, 8.12, 27.17], [6.6, 6.45, 27.17], [6.6, 3.96, 26.02], [3.07, 3.96, 24.85], [3.1, 6.46, 23.75], [5.42, 4.73, 23.72], [0.75, 5.61, 22.68], [4.32, 5.53, 21.43], [2.01, 4.78, 20.39], [4.13, 2.91, 20.15], [6.84, 4.18, 19.17], [5.42, 7.28, 31.62], [5.47, 9.74, 30.42], [0.68, 8.14, 30.42], [3.07, 8.94, 29.51], [6.6, 8.94, 28.21], [6.6, 1.47, 27.17], [1.9, 9.77, 27.17], [1.9, 7.28, 26.02], [5.42, 7.29, 24.85], [5.42, 9.85, 23.72], [0.69, 8.1, 23.74], [3.06, 8.96, 22.66], [6.5, 9.03, 21.44], [4.27, 8.1, 20.39], [6.59, 6.45, 20.46], [1.9, 7.32, 19.73], [0.72, 0.64, 31.62], [0.77, 3.1, 30.42], [3.03, 1.5, 30.42], [5.42, 2.3, 29.51], [1.9, 2.3, 28.21], [1.9, 4.79, 27.17], [4.25, 3.13, 27.17], [4.25, 0.64, 26.02], [0.73, 0.64, 24.85], [0.73, 3.12, 23.73], [3.07, 1.5, 23.72], [5.43, 2.3, 22.46], [1.89, 2.33, 21.44], [6.72, 1.76, 20.09], [1.69, 9.85, 20.37], [3.89, 0.48, 19.21]], "relaxed_positions_A": [[0.0, 0.0, 6.79], [0.0, 2.49, 6.78], [1.76, 3.73, 7.9], [1.76, 1.26, 7.9], [0.0, 2.49, 9.2], [0.0, 0.0, 9.19], [1.76, 1.24, 10.42], [1.76, 3.74, 10.42], [0.0, 0.0, 11.67], [0.0, 2.49, 11.67], [1.75, 3.75, 12.92], [1.76, 1.24, 12.91], [0.0, 2.48, 14.15], [-0.0, 9.96, 14.13], [1.79, 1.24, 15.41], [1.77, 3.74, 15.43], [7.02, 9.94, 16.53], [0.09, 2.49, 16.59], [2.04, 3.78, 17.98], [1.52, 1.21, 18.01], [0.0, 4.99, 6.79], [0.0, 7.48, 6.78], [1.76, 8.71, 7.9], [1.76, 6.24, 7.9], [0.0, 7.48, 9.2], [0.0, 4.98, 9.19], [1.76, 6.23, 10.42], [1.76, 8.72, 10.42], [0.0, 4.98, 11.67], [0.0, 7.47, 11.67], [1.77, 8.72, 12.91], [1.75, 6.24, 12.88], [7.03, 7.52, 14.16], [7.03, 4.97, 14.16], [1.69, 6.22, 15.32], [1.81, 8.7, 15.39], [7.01, 4.88, 16.71], [7.01, 7.47, 16.69], [1.62, 8.76, 17.8], [1.78, 6.21, 17.67], [3.52, 0.0, 6.79], [3.52, 2.49, 6.78], [5.28, 3.73, 7.9], [5.28, 1.26, 7.9], [3.52, 2.49, 9.2], [3.52, 0.0, 9.19], [5.28, 1.24, 10.42], [5.28, 3.74, 10.42], [3.52, 0.0, 11.67], [3.52, 2.49, 11.67], [5.29, 3.74, 12.91], [5.28, 1.25, 12.9], [3.51, 2.51, 14.14], [3.52, 9.95, 14.16], [5.25, 1.24, 15.36], [5.28, 3.71, 15.42], [3.49, 0.06, 16.77], [3.48, 2.45, 16.63], [4.89, 3.78, 17.91], [5.52, 1.36, 17.78], [3.52, 4.99, 6.79], [3.52, 7.48, 6.78], [5.28, 8.71, 7.9], [5.28, 6.24, 7.9], [3.52, 7.48, 9.2], [3.52, 4.98, 9.19], [5.28, 6.23, 10.42], [5.28, 8.72, 10.42], [3.52, 4.98, 11.67], [3.52, 7.47, 11.67], [5.27, 8.73, 12.92], [5.29, 6.23, 12.92], [3.53, 7.43, 14.18], [3.53, 4.98, 14.13], [5.35, 6.24, 15.43], [5.23, 8.72, 15.42], [3.54, 5.09, 16.52], [3.56, 7.5, 16.73], [5.32, 8.7, 17.91], [5.33, 6.29, 18.0], [3.14, 3.94, 31.66], [3.18, 6.4, 30.46], [5.44, 4.81, 30.45], [0.79, 5.61, 29.55], [4.31, 5.61, 28.25], [4.31, 8.1, 27.21], [6.66, 6.44, 27.21], [6.66, 3.95, 26.06], [3.14, 3.95, 24.89], [3.2, 6.46, 23.77], [5.48, 4.66, 23.75], [0.85, 5.57, 22.77], [4.38, 5.53, 21.5], [2.06, 4.76, 20.51], [4.09, 2.83, 20.16], [6.87, 4.37, 19.17], [5.49, 7.27, 31.66], [5.53, 9.73, 30.46], [0.74, 8.13, 30.45], [3.14, 8.93, 29.55], [6.66, 8.93, 28.25], [6.66, 1.46, 27.21], [1.96, 9.76, 27.21], [1.96, 7.27, 26.06], [5.49, 7.27, 24.89], [5.49, 9.88, 23.76], [0.72, 8.05, 23.76], [3.1, 8.97, 22.68], [6.57, 9.0, 21.53], [4.38, 8.05, 20.49], [6.71, 6.46, 20.66], [1.99, 7.35, 19.74], [0.79, 0.62, 31.66], [0.84, 3.08, 30.46], [3.09, 1.49, 30.45], [5.49, 2.28, 29.55], [1.96, 2.29, 28.25], [1.96, 4.78, 27.21], [4.31, 3.12, 27.21], [4.31, 0.63, 26.06], [0.79, 0.63, 24.89], [0.78, 3.09, 23.8], [3.14, 1.52, 23.74], [5.48, 2.3, 22.42], [1.9, 2.32, 21.47], [6.79, 1.97, 19.99], [1.62, 9.93, 20.33], [3.94, 0.37, 19.29]], "largest_force_eV_per_A": 0.06}, "run_times": ["structure search with the learned potential PET-MAD and D3 (128 atoms): 301 s on 16 vCPUs (AMD EPYC).", "r²SCAN+rVV10 relaxation of a slab in our DFT code, 5 runs (48 to 128 atoms): 39 to 523 s each on 16 vCPUs (Intel Xeon).", "r²SCAN+rVV10 single point of a slab in our DFT code, 2 runs (128 atoms): 317 to 641 s each on 60 vCPUs (Intel Xeon).", "r²SCAN+rVV10 single point of a slab in our DFT code, 3 runs (48 to 80 atoms): 84 to 286 s each on 16 vCPUs (Intel Xeon)."]}